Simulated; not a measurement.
{"material": "amorphous Hf₄₅Ta₂₆Zr₁₆La₁₃ oxide", "family": "amorphous high-κ oxides", "design": {"base": "Hf", "second": "Ta", "second_percent": 26, "third": "Zr", "third_percent": 16, "fourth": "La", "fourth_percent": 13, "nitrogen": 0}, "nominal_atomic_percent": {"Hf": 14.68, "La": 4.24, "O": 67.37, "Ta": 8.48, "Zr": 5.22}, "method": "One cell of this glass, which learned potentials quenched from the melt and DFT then relaxed. One cell's values scatter about the glass's. Springs kept the hot anions from pairing. So fast a quench leaves more disorder than a real glass has, and the composition may really crystallise or unmix. VASP then calculated the cells in r²SCAN+rVV10 at one k-point, without spin. A cell counts as relaxed if no force is over 0.15 eV/Å. A learned potential proposes how the ions follow a strain or a field, and directions in which it slides are pinned. That can leave one cell's modulus a fifth too high. The moduli are Voigt's averages, an upper bound. Neighbours are counted within 1.32 times the cation's usual distance to its three nearest anions, and their means are over the cations. The mean bond length averages each kind of bond's median. The formation energy is from the elements' crystals and molecules, whose runs had their own cutoff and k-meshes, with no correction. The electrons' responses are plain r²SCAN's. The spectrum is of independent electrons on a finer mesh, with the empty bands raised by HSE06's shift. Tauc's line is fitted where α is 30,000 to 200,000 per cm, and no gap is given where it ends well below the cells' lowest transitions. The index is at 633 nm, from ε∞ in a finite field, with that spectrum's dispersion.", "check_against_measurements": {"summary": "Against measurements on dense films and bulk glasses of oxides and oxynitrides, this method's mean error, and its root-mean-square error in a change, were: density 1% low and 5% (45 cases); Young's modulus 18% low and 21% (29 cases); index 1% high and 3% (34 cases); dielectric constant κ 3% low and 37% (76 cases); Tauc gap 13% low and 23% (31 cases, and 1 with no value). Over amorphous materials of all sorts, they were 1% high and 2% for 50 bond lengths, and 1% high and 13% for 53 coordination numbers. No formation energy or thermal conductivity was compared.", "properties": {"density": {"bar": "met", "least_change_taken_as_resolved": "12%"}, "Young's modulus": {"bar": "missed, with an error in a change of 21% (23% among films), against a bar of 11% and 64% for predicting no change", "least_change_taken_as_resolved": "26%"}, "refractive index": {"bar": "missed, with an error in a change of 4.1% among films, against a bar of 3.5% and 19% for predicting no change", "least_change_taken_as_resolved": "7%"}, "dielectric constant κ": {"bar": "missed, with an error in a change of 37% (45% among films), against a bar of 15% and 90% for predicting no change", "least_change_taken_as_resolved": "57%"}, "Tauc gap": {"bar": "missed, with an error in a change of 23%, against a bar of 9% and 39% for predicting no change", "least_change_taken_as_resolved": "26%"}, "mean bond length": {"bar": "missed, with an error in a change of 2.7% among films, against a bar of 2% and 22% for predicting no change", "least_change_taken_as_resolved": "4%"}, "mean coordination number": {"bar": "missed, with an error in a change of 13% (15% among films), against a bar of 10% and 69% for predicting no change", "least_change_taken_as_resolved": "17%"}}}, "atoms_in_the_cell": {"Hf": 15, "La": 4, "O": 66, "Ta": 8, "Zr": 5}, "density_g_per_cm3": 8.287, "youngs_modulus_gpa": 118.618, "mean_coordination": 6.438, "mean_bond_length_angstrom": 2.155, "formation_energy_ev_per_atom": -3.537, "static_dielectric_constant": 21.043, "refractive_index": 2.136, "tauc_gap_ev": 4.887, "bulk_modulus_gpa": 125.986, "shear_modulus_gpa": 44.159, "electronic_dielectric_constant": 4.41, "hse06_gap_between_levels_at_gamma_ev": 4.685, "failures": [], "structure_from_the_learned_potential": {"cubic_cell_side_angstrom": 10.769, "positions_angstrom": {"Hf": [[0.302, 5.94, 4.641], [5.558, 2.598, 7.669], [6.063, 10.418, 4.724], [3.565, 0.905, 2.648], [9.687, 10.459, 5.158], [3.542, 4.947, 7.677], [2.869, 8.9, 4.201], [1.957, 7.823, 7.021], [1.159, 2.701, 4.63], [5.246, 3.091, 4.486], [3.279, 5.043, 2.807], [3.732, 7.985, 1.369], [2.92, 0.308, 6.623], [5.285, 8.283, 7.426], [3.238, 3.982, 10.619]], "La": [[0.564, 7.188, 0.396], [8.531, 3.113, 5.482], [3.642, 10.61, 9.862], [6.995, 4.695, 1.594]], "O": [[9.687, 3.69, 0.211], [7.262, 6.505, 2.959], [6.522, 9.812, 6.64], [5.934, 9.487, 9.127], [1.681, 1.887, 6.537], [0.214, 9.58, 0.286], [1.543, 0.307, 8.517], [5.803, 6.991, 8.936], [5.804, 4.695, 7.731], [9.065, 8.42, 5.178], [8.56, 9.557, 9.566], [4.618, 4.359, 1.271], [4.719, 1.281, 0.801], [7.654, 1.976, 7.912], [10.5, 6.754, 6.624], [3.492, 2.816, 3.477], [6.929, 9.968, 1.124], [7.791, 2.354, 1.097], [6.171, 1.917, 5.819], [6.56, 6.969, 6.048], [1.956, 3.832, 1.523], [1.754, 5.782, 7.056], [1.72, 7.379, 4.959], [9.45, 10.367, 7.239], [9.989, 1.191, 9.483], [8.915, 5.709, 4.876], [7.069, 3.54, 3.763], [8.122, 7.403, 8.107], [6.823, 8.866, 3.725], [7.645, 6.171, 10.499], [1.602, 0.877, 3.473], [3.867, 6.846, 7.023], [4.108, 9.685, 2.624], [3.813, 7.145, 3.345], [5.576, 7.6, 0.921], [8.843, 8.009, 1.021], [3.446, 9.25, 7.667], [8.608, 5.092, 7.385], [3.159, 5.561, 9.551], [10.456, 1.209, 1.416], [2.326, 0.418, 1.121], [2.855, 8.64, 10.554], [1.842, 4.696, 4.163], [10.295, 1.59, 5.087], [4.692, 8.68, 5.238], [9.988, 3.218, 8.265], [10.593, 3.38, 3.077], [7.277, 3.899, 9.669], [0.784, 8.298, 8.585], [4.477, 0.887, 7.781], [10.066, 9.811, 3.195], [0.02, 4.107, 5.772], [7.033, 1.062, 10.008], [4.181, 3.458, 6.293], [4.164, 3.131, 9.101], [4.973, 5.078, 4.016], [1.653, 3.821, 8.153], [7.96, 0.377, 4.76], [1.507, 2.522, 10.28], [10.431, 6.728, 2.889], [1.733, 8.81, 2.462], [1.669, 9.655, 5.811], [2.552, 6.294, 1.353], [3.874, 0.293, 4.827], [10.717, 5.761, 9.406], [5.756, 1.145, 3.134]], "Ta": [[0.836, 2.148, 8.541], [8.547, 6.955, 6.263], [0.704, 10.396, 1.928], [7.185, 5.684, 8.706], [0.23, 2.965, 1.305], [8.445, 2.453, 9.848], [6.514, 0.939, 1.272], [0.023, 5.036, 7.752]], "Zr": [[7.113, 8.218, 10.542], [7.501, 10.622, 8.224], [8.755, 7.937, 2.946], [10.487, 9.893, 9.025], [5.737, 7.096, 4.178]]}}, "structure_relaxed_by_dft": {"cubic_cell_side_angstrom": 10.746, "positions_angstrom": {"Hf": [[0.267, 5.934, 4.609], [5.561, 2.549, 7.617], [6.056, 10.447, 4.735], [3.517, 0.919, 2.657], [9.726, 10.441, 5.163], [3.543, 4.916, 7.72], [2.833, 8.876, 4.171], [1.93, 7.812, 7.012], [1.218, 2.736, 4.609], [5.223, 3.113, 4.452], [3.27, 5.084, 2.78], [3.712, 7.997, 1.332], [2.886, 0.279, 6.58], [5.252, 8.272, 7.395], [3.424, 3.651, 10.693]], "La": [[0.464, 7.126, 0.476], [8.55, 3.07, 5.424], [3.702, 10.678, 9.778], [7.07, 4.724, 1.606]], "O": [[9.703, 3.68, 0.228], [7.263, 6.505, 3.008], [6.553, 9.733, 6.591], [5.888, 9.484, 9.075], [1.714, 1.913, 6.519], [0.192, 9.517, 0.281], [1.545, 0.295, 8.469], [5.81, 7.007, 8.938], [5.775, 4.646, 7.838], [9.078, 8.395, 5.165], [8.5, 9.594, 9.567], [4.7, 4.303, 1.39], [4.597, 1.505, 0.808], [7.661, 1.974, 7.87], [10.484, 6.722, 6.59], [3.396, 2.798, 3.582], [6.706, 10.008, 1.052], [7.806, 2.314, 1.078], [6.165, 1.89, 5.745], [6.527, 6.94, 6.033], [2.041, 3.784, 1.52], [1.765, 5.803, 7.158], [1.709, 7.347, 4.955], [9.425, 10.341, 7.223], [9.973, 1.194, 9.462], [8.884, 5.641, 4.892], [7.051, 3.537, 3.716], [8.105, 7.433, 8.072], [6.801, 8.896, 3.71], [7.68, 6.206, 10.486], [1.577, 0.844, 3.457], [3.862, 6.811, 7.057], [4.067, 9.686, 2.59], [3.788, 7.153, 3.323], [5.576, 7.533, 0.982], [8.738, 8.092, 1.042], [3.406, 9.228, 7.612], [8.598, 5.111, 7.396], [3.355, 5.268, 9.659], [10.399, 1.194, 1.401], [2.3, 0.427, 1.103], [2.973, 8.71, 10.458], [1.831, 4.74, 4.12], [10.328, 1.591, 5.088], [4.665, 8.672, 5.226], [9.973, 3.208, 8.236], [10.618, 3.364, 3.058], [7.332, 3.928, 9.688], [0.744, 8.276, 8.557], [4.548, 0.788, 7.594], [10.044, 9.797, 3.189], [0.069, 4.113, 5.763], [6.885, 1.14, 9.939], [4.22, 3.481, 6.295], [4.177, 2.793, 9.082], [4.933, 5.103, 4.053], [1.665, 3.809, 8.139], [7.986, 0.389, 4.757], [1.525, 2.467, 10.26], [10.344, 6.723, 2.859], [1.718, 8.777, 2.43], [1.588, 9.642, 5.765], [2.507, 6.339, 1.353], [3.836, 0.269, 4.786], [10.676, 5.748, 9.411], [5.695, 1.179, 3.109]], "Ta": [[0.85, 2.144, 8.496], [8.511, 6.937, 6.248], [0.691, 10.375, 1.904], [7.184, 5.689, 8.714], [0.284, 2.929, 1.278], [8.429, 2.437, 9.821], [6.413, 1.024, 1.225], [0.024, 5.033, 7.748]], "Zr": [[7.037, 8.233, 10.519], [7.467, 10.602, 8.176], [8.682, 8.008, 2.962], [10.451, 9.87, 9.018], [5.697, 7.097, 4.162]]}}, "run_times": ["melt and quench on the learned potential PET-MAD-S 1.6 (with VASP's single points, to correct its pressure), 6 runs (98 to 101 atoms): 5,444 to 9,568 s each on 4 vCPUs (AMD EPYC, Intel Xeon).", "r²SCAN+rVV10 relaxation in VASP, 6 runs (98 to 101 atoms): 334 to 1,032 s each on 16 vCPUs (AMD EPYC, Intel Xeon).", "r²SCAN response to a field in VASP, 4 runs (98 to 101 atoms): 1,382 to 3,713 s each on 16 vCPUs (AMD EPYC, Intel Xeon).", "r²SCAN+rVV10 force constants in VASP, 4 runs (98 to 101 atoms): 537 to 1,806 s each on 16 vCPUs (AMD EPYC).", "r²SCAN+rVV10 elastic constants in VASP, 6 runs (98 to 101 atoms): 1,475 to 2,537 s each on 16 vCPUs (AMD EPYC, Intel Xeon).", "HSE06 levels in VASP, 4 runs (98 to 101 atoms): 451 to 517 s each on 16 vCPUs (AMD EPYC).", "r²SCAN optical spectrum in VASP, 4 runs (98 to 101 atoms): 1,005 to 1,552 s each on 16 vCPUs (AMD EPYC, Intel Xeon)."]}